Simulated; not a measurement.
{"formula": "Zn5Te4S", "space_group": "Imm2", "property": "point defect", "of": {"defect": "Fe on Zn's site", "site": ["Zn", "2a", 0, 0, 0]}, "method": {"name": "r²SCAN+rVV10 supercell at one k-point, searched from several starting structures in PBEsol, corrected for its size, and set against HSE06's band edges", "program": "VASP 6.6.1, with our DFT code for the band edges and the permittivity, and pydefect 0.10.1 for the correction", "known_error": "Twenty-nine levels of Ti to Cu, nearly all in tetrahedral semiconductors, were 0.2 eV from measured ones on average, but both in gaps of over 3.5 eV were 0.8 too high; formation energies were 0.5 eV off for Schottky and Frenkel pairs, nearly all in halides, and a like calculation of neutral oxygen vacancies was 0.8 eV off."}, "notes": ["Charges from +2 to −2 were calculated, in a supercell of 50 atoms whose images lie 10.3 Å apart. There, at one mean-value k-point, away from Γ, VASP relaxed 28 defect structures with PBEsol, and then, with r²SCAN+rVV10, the best at each charge that the defect held. A relaxation stops, often at its first step in the second functional, once it is predicted to gain under 4 meV more in the first or 8 meV in the second, and that gain is counted. One that runs out of steps may have up to 50 meV left. The size correction (after Kumagai and Oba) uses a static permittivity of 10.1 to 10.5 by axis. Of three sites it is on the one that is lowest at a charge of 0, by 0.09 and 0.12 eV in PBEsol. Its other charges were started only there, and on another site its levels may differ.", "Where Fe has a partly filled d or f shell, its levels are less sure, since r²SCAN misplaces such a shell.", "The remaining notes are on the crystal's structure and ground state.", "The gap in r²SCAN+rVV10 is typically 20 to 30% too narrow, by our tests.", "With spin–orbit coupling a gap in r²SCAN+rVV10 is usually too narrow, so it needn't be nearer the real one than the gap without."], "caution": "Some of these results are doubtful; see the notes after them.", "structure": {"cell": {"a": 4.204, "b": 21.059, "c": 5.909}, "sites": [["Zn", "2a", 0, 0, 0], ["Zn", "4d", 0, 0.2007, 0.0522], ["Zn", "4d", 0, 0.4113, 0.0535], ["Te", "4d", 0, 0.0953, 0.2894], ["Te", "4d", 0, 0.3048, 0.2916], ["S", "2b", 0, 0.5, 0.2928]], "relaxed_in": "r²SCAN+rVV10", "starting_structure": "a calculated one, made by putting other elements into a structure from the Materials Project or the Crystallography Open Database and relaxing it with the learned potential PET-OMat"}, "values": {"host_band_gap_eV": 1.97, "stable_charges": [1, 0, -1], "transition_levels": [{"charges": "+1/0", "above_valence_band_eV": 0.04, "below_conduction_band_eV": 1.93}, {"charges": "0/-1", "above_valence_band_eV": 1.52, "below_conduction_band_eV": 0.45}], "formation_energy_with_fermi_level_at_valence_band_top_eV": {"+1": 0.15, "0": 0.2, "-1": 1.72}, "formation_energy_with_fermi_level_in_mid_gap_eV": 0.2, "growth_for_these_energies": {"favours_the_defect": "most", "chemical_potentials_from_elements_at_0_K_eV": {"Fe": 0.0, "Zn": -0.88}, "in_equilibrium_with": ["the phases into which the crystal would decompose, in its place", "solid ZnS from the Materials Project", "solid ZnTe from the Materials Project", "solid Fe₄Te₃S from the Materials Project"]}, "unpaired_electrons": {"+1": 5, "0": 4, "-1": 3}, "capture_of_a_carrier": {"charge_before": -1, "captures": "hole", "zero_phonon_line_eV": 1.52, "relaxation_energy_eV": 0.14, "mean_phonon_energy_meV": null, "huang_rhys_factor": null, "classical_barrier_to_nonradiative_capture_eV": null, "emission_peak_if_radiative_eV": 1.38, "emission_width_at_300_K_eV": 0.2}}, "ground_state": {"method": "r²SCAN+rVV10", "program": "our DFT code", "energy_above_hull_meV_per_atom": 30, "magnetic_order": "none"}, "notes_on_the_results": {"notes": ["Aligned by the mean electrostatic potential, HSE06's valence-band top lies 0.25 eV below r²SCAN+rVV10's, and its conduction-band bottom 0.25 eV above r²SCAN+rVV10's, whose gap is 1.46 eV with the supercell's settings. These values leave out spin–orbit coupling, which narrows the ground state's gap by 0.16 eV. Unless it is said below, a deep level stays put while those edges move, so its depth changes by that edge's shift.", "At a charge of 0, with four unpaired electrons and 93% of the atoms' spin on one Fe, it has 2 S at 2.39 Å and 2 Te at 2.69 Å, where Zn had 2 S at 2.43 Å and 2 Te at 2.64 Å. At a charge of −1, with three unpaired electrons and 99% of the atoms' spin on one Fe, it has 2 S at 2.39 Å and 2 Te at 2.63 Å, where Zn had 2 S at 2.43 Å and 2 Te at 2.64 Å. At a charge of +1, with five unpaired electrons and 82% of the atoms' spin on one Fe, it has 2 S at 2.37 Å and 2 Te at 2.63 Å, where Zn had 2 S at 2.43 Å and 2 Te at 2.64 Å.", "These energies put the crystal 30 meV per atom above its competing phases of other formulas, which is within the functional's error, so it is taken as level with them, which narrows the chemical potentials' range or fixes them.", "At a charge of −1 the defect can capture a hole from the valence-band top, which frees 1.52 eV. The atoms then move, by 1.7 amu^½ Å in mass-weighted distance, and give 0.14 eV to phonons, so the emission peaks at 1.38 eV. Of that relaxation, 0.07 eV is the correction for the cell's size, mostly for the ions' polarisation beyond it. The motion and its forces are only those within the cell. They relax too little within the cell for the phonons' energy to be told from noise, but by a classical estimate the band is 0.20 eV wide at half its height at 300 K. As it came, that energy is 22 meV, for a Huang–Rhys factor of 6.6, which is only for information. The two states' parabolas cross 3.3 eV up, which is the classical barrier to capture without light. Any error in HSE06's gap passes into these energies. This isn't the light of a transition within Fe's own d or f shells, which wasn't calculated. With so little relaxation the barrier can't be told from noise either. In our tests in GaN, this method's emission peaks were 0.15 to 0.9 eV too low.", "With the Fermi level at the valence-band top, the formation energy is 2.02 eV at a charge of +2. By these runs that charge is never stable, and in a larger cell the defect may not keep it.", "With the Fermi level less than 0.25 eV below the conduction-band bottom its energy is below zero, so it would form until it had pushed the Fermi level back.", "The level (+1/0) lies inside r²SCAN's own valence band, and would leave the gap if it moved with that edge to HSE06's. The level (+1/0) lies so near the valence-band top that the charge +1 may not be stable. An electron that might trap itself beside it wasn't sought. Only the nearest neighbours are listed, so longer bonds may be left out."]}, "run_times": {"this_property": ["Our DFT code, r²SCAN single point, 2 runs (10 atoms): 11 s (40 k-points) and 23 s (200 k-points) on 4 vCPUs (AMD EPYC).", "Our DFT code, r²SCAN single point with band energies, 3 runs (10 atoms): from 10 s (40 k-points, bands at 8 k-points) to 23 s (40 k-points, bands at 60 k-points) on 4 vCPUs, summing to 46 s.", "Our DFT code, HSE06 single point with band energies (10 atoms, 48 k-points, bands at 1 k-point): 91 s on 16 vCPUs (AMD EPYC).", "Our DFT code, r²SCAN DFPT Γ-point phonons, permittivity and Born charges with their ground state (10 atoms, 64 k-points, 432-point k-mesh for the density and further k-points of its own for the field's response): 7.2 min on 4 vCPUs (Intel Xeon Platinum 8488C).", "pydefect, finite-size charge corrections, 27 runs: 2 to 3 s each on 4 vCPUs, summing to 56 s.", "Its runs, timed or not, include those on the perfect crystal, and any on an element, but not those behind its hull of competing phases."]}}